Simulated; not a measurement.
{"material": "Ge/Si₀.₁₅₆₂₅Ge₀.₇₈₁₂₅Sn₀.₀₆₂₅ on Ge(001)", "family": "junctions of silicon, germanium and tin", "design": {"substrate": "Ge", "face": "001", "first": "Ge", "second": "Si0.15625Ge0.78125Sn0.0625"}, "junction": "Ge/Si₀.₁₅₆₂₅Ge₀.₇₈₁₂₅Sn₀.₀₆₂₅ on Ge(001)", "substrate": "Ge", "face": "001", "method": "VASP. Each layer is strained to the substrate's lattice and relaxed in r²SCAN+rVV10. Its band edges are HSE06's, plus the shift that spin–orbit coupling gives the valence edge in r²SCAN. A superlattice of the two, relaxed in r²SCAN, lines them up. An alloy's conduction edge is the centre of its lowest unfolded valley. Its valence edge comes from the centre of its cell's three top levels, split again by the standard three-band formula, with its parents' calculated splitting under this strain and the cell's own strength of spin–orbit coupling.", "check_against_measurements": {"summary": "Against 19 measured junctions on (001), the barrier for holes missed by 0.10 eV on average, which passed narrowly. Most were measured by only one laboratory each, 17 have pure silicon as one side, and only three differ in tin, by up to 10%. The four barriers for electrons all join silicon to alloys with at most 35% germanium, so those in germanium-rich or tin alloys are unchecked, as are junctions of germanium with its tin alloys, the (110) face and the gaps.", "properties": {"barrier for holes": {"bar": "met", "least_change_taken_as_resolved": "0.2 eV"}, "barrier for electrons": {"bar": "missed, with only four measured junctions against the six needed, though those were 0.05 eV off on average", "least_change_taken_as_resolved": "0.2 eV"}}}, "limits": "The atoms are at rest and the interfaces abrupt. Each layer is taken as coherent and uniform, whether or not it could be grown so. This method's gaps are mostly too small, by up to about 0.3 eV in cubic III–V compounds, 0.5 in cubic II–VI ones and 0.9 in ZnO, so it can close a narrow gap that is really open. Against the centre of the top levels in cells of 256 atoms, in r²SCAN without spin–orbit coupling, an alloy's valence edge was mostly within 0.04 eV, but up to 0.12 too low in alloys of very unlike anions, whose highest, partly localised level lay up to 0.18 above it. The small cell also mixes the valleys, so the conduction edge can lie 0.3 eV above the cell's lowest level, and is then uncertain by about 0.1.", "definition": "A barrier is the step in energy that a carrier meets in passing from the first layer into the second, as the mean of the superlattice's two interfaces. For electrons it is the second layer's conduction edge less the first's, and for holes the first layer's valence edge less the second's.", "barriers_eV": {"HSE06": {"electrons": 0.035, "holes": 0.025}, "HSE06 with spin–orbit coupling": {"electrons": 0.035, "holes": 0.025}}, "alignment_as_calculated": "of type I, with both carriers in the first layer, though its smaller barrier is near enough to zero for the method's error to change the type", "first_layer": {"material": "Ge", "cell": "four atoms", "unstrained_a_by_Vegards_law_A": 5.65, "mean_strain_in_plane_percent": 0.0, "strain_along_growth_axis_percent": 0.0, "mean_tensile_stress_in_plane_GPa": -0.0, "mean_bond_lengths_A": {"Ge–Ge": 2.447}, "band_gap_eV": {"HSE06": 0.812, "HSE06 with spin–orbit coupling": 0.716}, "HSE06_valleys_above_conduction_edge_eV": {"L": [-0.0, -0.0, 0.0, 0.0], "Γ": [0.09], "Δ": [0.24, 0.24, 0.24], "X": [0.44, 0.44, 0.44]}, "r2SCAN_splitting_of_top_two_valence_bands_eV": 0.0, "structure_before_relaxing": {"cell_A": [[3.995, 0.0, 0.0], [0.0, 3.995, 0.0], [0.0, 0.0, 5.65]], "symbols": ["Ge", "Ge", "Ge", "Ge"], "positions_A": [[0.0, 0.0, 0.706], [1.998, 0.0, 2.119], [1.998, 1.998, 3.531], [0.0, 1.998, 4.944]]}, "structure_after_relaxing": {"cell_A": [[3.995, 0.0, 0.0], [0.0, 3.995, 0.0], [0.0, 0.0, 5.65]], "symbols": ["Ge", "Ge", "Ge", "Ge"], "positions_A": [[0.0, 0.0, 0.706], [1.998, 0.0, 2.119], [1.998, 1.998, 3.531], [0.0, 1.998, 4.944]]}}, "second_layer": {"material": "Si0.15625Ge0.78125Sn0.0625", "cell": "one special quasirandom structure of 32 atoms", "unstrained_a_by_Vegards_law_A": 5.671, "mean_strain_in_plane_percent": -0.37, "strain_along_growth_axis_percent": 0.24, "mean_tensile_stress_in_plane_GPa": -0.5, "mean_bond_lengths_A": {"Ge–Ge": 2.449, "Ge–Sn": 2.571, "Si–Ge": 2.41, "Si–Si": 2.368, "Si–Sn": 2.543}, "band_gap_eV": {"HSE06": 0.872, "HSE06 with spin–orbit coupling": 0.776}, "HSE06_valleys_above_conduction_edge_eV": {"L": [0.03, 0.0, 0.0, 0.02], "Δ": [0.07, 0.07, 0.1], "X": [0.17, 0.21, 0.2], "Γ": [0.25]}, "splitting_of_top_two_valence_bands_from_its_parents_under_this_strain_eV": 0.035, "small_cells_own_highest_level_above_the_valence_edge_eV": 0.006, "structure_before_relaxing": {"cell_A": [[7.99, 0.0, 0.0], [0.0, 7.99, 0.0], [0.0, 0.0, 11.382]], "symbols": ["Ge", "Ge", "Ge", "Sn", "Si", "Ge", "Ge", "Ge", "Ge", "Ge", "Ge", "Ge", "Ge", "Ge", "Ge", "Ge", "Ge", "Sn", "Ge", "Si", "Ge", "Si", "Ge", "Si", "Ge", "Ge", "Si", "Ge", "Ge", "Ge", "Ge", "Ge"], "positions_A": [[0.0, 0.0, 0.711], [1.998, 0.0, 2.134], [1.998, 1.998, 3.557], [0.0, 1.998, 4.979], [0.0, 0.0, 6.402], [1.998, 0.0, 7.825], [1.998, 1.998, 9.248], [0.0, 1.998, 10.67], [0.0, 3.995, 0.711], [1.998, 3.995, 2.134], [1.998, 5.993, 3.557], [0.0, 5.993, 4.979], [0.0, 3.995, 6.402], [1.998, 3.995, 7.825], [1.998, 5.993, 9.248], [0.0, 5.993, 10.67], [3.995, 0.0, 0.711], [5.993, 0.0, 2.134], [5.993, 1.998, 3.557], [3.995, 1.998, 4.979], [3.995, 0.0, 6.402], [5.993, 0.0, 7.825], [5.993, 1.998, 9.248], [3.995, 1.998, 10.67], [3.995, 3.995, 0.711], [5.993, 3.995, 2.134], [5.993, 5.993, 3.557], [3.995, 5.993, 4.979], [3.995, 3.995, 6.402], [5.993, 3.995, 7.825], [5.993, 5.993, 9.248], [3.995, 5.993, 10.67]]}, "structure_after_relaxing": {"cell_A": [[7.99, 0.0, 0.0], [0.0, 7.99, 0.0], [0.0, 0.0, 11.37]], "symbols": ["Ge", "Ge", "Ge", "Sn", "Si", "Ge", "Ge", "Ge", "Ge", "Ge", "Ge", "Ge", "Ge", "Ge", "Ge", "Ge", "Ge", "Sn", "Ge", "Si", "Ge", "Si", "Ge", "Si", "Ge", "Ge", "Si", "Ge", "Ge", "Ge", "Ge", "Ge"], "positions_A": [[0.083, 0.004, 0.648], [2.028, -0.008, 2.099], [2.106, 1.989, 3.507], [0.01, 1.978, 5.02], [-0.033, -0.092, 6.496], [1.992, -0.014, 7.813], [2.021, 2.01, 9.231], [0.009, 2.011, 10.636], [-0.007, 3.995, 0.72], [2.02, 4.002, 2.114], [2.001, 6.0, 3.558], [-0.016, 6.003, 5.014], [0.009, 4.076, 6.493], [2.019, 4.007, 7.834], [2.015, 5.981, 9.228], [0.011, 5.983, 10.632], [3.921, 0.016, 0.591], [5.972, -0.028, 2.136], [5.876, 2.089, 3.584], [3.979, 2.007, 4.995], [4.025, 0.021, 6.388], [5.995, -0.011, 7.818], [5.972, 1.965, 9.23], [3.989, 2.006, 10.624], [4.004, 3.989, 0.666], [5.971, 4.035, 2.144], [5.993, 5.91, 3.637], [4.011, 5.978, 4.983], [3.979, 3.969, 6.387], [5.967, 4.001, 7.838], [5.975, 6.023, 9.224], [3.986, 5.988, 10.626]]}}, "superlattice_before_relaxing": {"cell_A": [[7.99, 0.0, 0.0], [0.0, 7.99, 0.0], [0.0, 0.0, 34.004]], "symbols": ["Ge", "Ge", "Ge", "Ge", "Ge", "Ge", "Ge", "Ge", "Ge", "Ge", "Ge", "Ge", "Ge", "Ge", "Ge", "Ge", "Ge", "Ge", "Ge", "Ge", "Ge", "Ge", "Ge", "Ge", "Ge", "Ge", "Ge", "Ge", "Ge", "Ge", "Ge", "Ge", "Ge", "Ge", "Ge", "Ge", "Ge", "Ge", "Ge", "Ge", "Ge", "Ge", "Ge", "Ge", "Ge", "Ge", "Ge", "Ge", "Ge", "Ge", "Ge", "Sn", "Si", "Ge", "Ge", "Ge", "Ge", "Ge", "Ge", "Ge", "Ge", "Ge", "Ge", "Ge", "Ge", "Sn", "Ge", "Si", "Ge", "Si", "Ge", "Si", "Ge", "Ge", "Si", "Ge", "Ge", "Ge", "Ge", "Ge", "Ge", "Ge", "Ge", "Sn", "Ge", "Ge", "Ge", "Ge", "Ge", "Sn", "Ge", "Si", "Ge", "Ge", "Si", "Ge"], "positions_A": [[7.99, 7.99, 0.706], [1.998, 7.99, 2.119], [1.998, 1.998, 3.531], [7.99, 1.998, 4.944], [7.99, 7.99, 6.356], [1.998, 7.99, 7.769], [1.998, 1.998, 9.181], [7.99, 1.998, 10.594], [7.99, 7.99, 12.006], [1.998, 7.99, 13.419], [1.998, 1.998, 14.831], [7.99, 1.998, 16.244], [7.99, 3.995, 0.706], [1.998, 3.995, 2.119], [1.998, 5.993, 3.531], [7.99, 5.993, 4.944], [7.99, 3.995, 6.356], [1.998, 3.995, 7.769], [1.998, 5.993, 9.181], [7.99, 5.993, 10.594], [7.99, 3.995, 12.006], [1.998, 3.995, 13.419], [1.998, 5.993, 14.831], [7.99, 5.993, 16.244], [3.995, 7.99, 0.706], [5.993, 7.99, 2.119], [5.993, 1.998, 3.531], [3.995, 1.998, 4.944], [3.995, 7.99, 6.356], [5.993, 7.99, 7.769], [5.993, 1.998, 9.181], [3.995, 1.998, 10.594], [3.995, 7.99, 12.006], [5.993, 7.99, 13.419], [5.993, 1.998, 14.831], [3.995, 1.998, 16.244], [3.995, 3.995, 0.706], [5.993, 3.995, 2.119], [5.993, 5.993, 3.531], [3.995, 5.993, 4.944], [3.995, 3.995, 6.356], [5.993, 3.995, 7.769], [5.993, 5.993, 9.181], [3.995, 5.993, 10.594], [3.995, 3.995, 12.006], [5.993, 3.995, 13.419], [5.993, 5.993, 14.831], [3.995, 5.993, 16.244], [0.083, 0.004, 17.598], [2.028, 7.982, 19.049], [2.106, 1.989, 20.457], [0.01, 1.978, 21.97], [7.957, 7.899, 23.446], [1.992, 7.976, 24.763], [2.021, 2.01, 26.181], [0.009, 2.011, 27.586], [7.983, 3.995, 17.67], [2.02, 4.002, 19.064], [2.001, 6.0, 20.508], [7.975, 6.003, 21.964], [0.009, 4.076, 23.443], [2.019, 4.007, 24.784], [2.015, 5.981, 26.178], [0.011, 5.983, 27.582], [3.921, 0.016, 17.541], [5.972, 7.962, 19.086], [5.876, 2.089, 20.534], [3.979, 2.007, 21.945], [4.025, 0.021, 23.338], [5.995, 7.98, 24.768], [5.972, 1.965, 26.18], [3.989, 2.006, 27.574], [4.004, 3.989, 17.616], [5.971, 4.035, 19.094], [5.993, 5.91, 20.587], [4.011, 5.978, 21.933], [3.979, 3.969, 23.337], [5.967, 4.001, 24.788], [5.975, 6.023, 26.174], [3.986, 5.988, 27.576], [0.083, 0.004, 28.968], [2.028, 7.982, 30.419], [2.106, 1.989, 31.826], [0.01, 1.978, 33.339], [7.983, 3.995, 29.04], [2.02, 4.002, 30.434], [2.001, 6.0, 31.878], [7.975, 6.003, 33.333], [3.921, 0.016, 28.911], [5.972, 7.962, 30.455], [5.876, 2.089, 31.903], [3.979, 2.007, 33.314], [4.004, 3.989, 28.985], [5.971, 4.035, 30.463], [5.993, 5.91, 31.956], [4.011, 5.978, 33.302]]}, "superlattice_after_relaxing": {"cell_A": [[7.99, 0.0, 0.0], [0.0, 7.99, 0.0], [0.0, 0.0, 34.004]], "symbols": ["Ge", "Ge", "Ge", "Ge", "Ge", "Ge", "Ge", "Ge", "Ge", "Ge", "Ge", "Ge", "Ge", "Ge", "Ge", "Ge", "Ge", "Ge", "Ge", "Ge", "Ge", "Ge", "Ge", "Ge", "Ge", "Ge", "Ge", "Ge", "Ge", "Ge", "Ge", "Ge", "Ge", "Ge", "Ge", "Ge", "Ge", "Ge", "Ge", "Ge", "Ge", "Ge", "Ge", "Ge", "Ge", "Ge", "Ge", "Ge", "Ge", "Ge", "Ge", "Sn", "Si", "Ge", "Ge", "Ge", "Ge", "Ge", "Ge", "Ge", "Ge", "Ge", "Ge", "Ge", "Ge", "Sn", "Ge", "Si", "Ge", "Si", "Ge", "Si", "Ge", "Ge", "Si", "Ge", "Ge", "Ge", "Ge", "Ge", "Ge", "Ge", "Ge", "Sn", "Ge", "Ge", "Ge", "Ge", "Ge", "Sn", "Ge", "Si", "Ge", "Ge", "Si", "Ge"], "positions_A": [[7.985, 7.884, 0.758], [2.02, 7.963, 2.118], [1.996, 1.982, 3.531], [7.989, 1.991, 4.943], [7.987, 7.988, 6.359], [1.993, 7.994, 7.776], [1.994, 1.997, 9.189], [7.986, 1.995, 10.591], [7.99, 7.997, 12.008], [1.994, 8.001, 13.424], [1.999, 2.033, 14.814], [8.007, 2.027, 16.243], [8.013, 4.083, 0.81], [2.022, 4.017, 2.178], [2.032, 6.005, 3.579], [7.985, 5.996, 4.939], [7.99, 3.995, 6.352], [1.993, 3.991, 7.776], [1.997, 5.995, 9.184], [7.987, 6.0, 10.592], [7.98, 3.994, 11.985], [1.993, 3.992, 13.367], [1.982, 5.966, 14.784], [8.012, 5.977, 16.244], [3.996, 8.008, 0.652], [5.966, 7.971, 2.124], [5.992, 1.992, 3.526], [3.995, 1.991, 4.944], [3.997, 8.002, 6.38], [5.997, 7.995, 7.774], [5.997, 1.995, 9.183], [4.0, 1.995, 10.591], [3.997, 7.994, 12.014], [5.998, 7.997, 13.426], [5.995, 2.007, 14.843], [3.983, 2.029, 16.243], [3.967, 3.968, 0.7], [5.966, 4.007, 2.133], [5.956, 5.991, 3.558], [3.999, 5.996, 5.004], [3.994, 3.98, 6.374], [5.997, 3.991, 7.774], [5.994, 5.997, 9.177], [4.0, 6.0, 10.592], [4.007, 3.997, 11.992], [5.999, 3.996, 13.416], [6.008, 5.992, 14.828], [3.974, 5.971, 16.177], [0.088, 0.009, 17.608], [2.029, 7.975, 19.063], [2.112, 1.985, 20.466], [0.007, 1.975, 21.965], [7.956, 7.906, 23.452], [1.991, 7.979, 24.759], [2.021, 2.007, 26.178], [0.006, 2.007, 27.576], [7.992, 4.0, 17.706], [2.017, 4.015, 19.104], [1.994, 6.009, 20.539], [7.973, 6.009, 21.986], [0.009, 4.07, 23.444], [2.019, 4.004, 24.784], [2.013, 5.983, 26.171], [0.008, 5.983, 27.573], [3.916, -0.028, 17.553], [5.972, 7.954, 19.09], [5.869, 2.088, 20.532], [3.982, 2.007, 21.952], [4.027, 0.024, 23.343], [5.996, 7.982, 24.766], [5.971, 1.962, 26.173], [3.991, 2.0, 27.56], [3.996, 4.037, 17.666], [5.975, 4.051, 19.118], [6.0, 5.919, 20.61], [4.013, 5.983, 21.945], [3.98, 3.969, 23.34], [5.969, 3.998, 24.787], [5.977, 6.024, 26.164], [3.988, 5.991, 27.561], [0.08, 0.003, 28.96], [2.029, 7.981, 30.404], [2.11, 1.999, 31.794], [0.021, 2.012, 33.308], [7.979, 3.992, 29.022], [2.027, 3.997, 30.39], [2.011, 5.981, 31.837], [7.986, 5.958, 33.275], [3.925, 0.016, 28.902], [5.972, 7.961, 30.453], [5.871, 2.096, 31.894], [3.968, 2.017, 33.296], [4.008, 3.984, 28.953], [5.964, 4.028, 30.438], [5.987, 5.894, 31.933], [4.004, 5.964, 33.279]]}, "run_times": ["r²SCAN+rVV10 relaxation of a strained layer in VASP, 2 runs (4 to 32 atoms): 76 to 1,796 s each on 16 vCPUs (AMD EPYC, Intel Xeon).", "r²SCAN and HSE06 levels of a strained layer in VASP, 2 runs (4 to 32 atoms): 237 to 2,733 s each on 16 vCPUs (AMD EPYC, Intel Xeon).", "r²SCAN levels of a strained layer, without and with spin–orbit coupling, in VASP, 2 runs (4 to 32 atoms): 44 to 1,256 s each on 16 vCPUs (AMD EPYC).", "r²SCAN relaxation of the superlattice in VASP (96 atoms): 1,652 s on 60 vCPUs (AMD EPYC)."]}